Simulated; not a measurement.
{"material": "amorphous SiO₂/largely crystalline HfO₂ with an oxide layer of 50% Yb and 50% Zr, at 3.6×10¹⁴ cations/cm²", "family": "thinner and thicker dipole layers between amorphous silica and largely crystalline hafnia", "design": {"dopant": "Zr", "codopant": "Yb", "share": 50, "cations": 4}, "added_cations_1e14_per_cm2": {"Yb": 1.81, "Zr": 1.81}, "method": "Learned potentials made this structure. NEP89 quenched the two films, and PET-MAD relaxed them, and then, with every mass set to 25 u, melted the middle of the stack at 5000 K, held it at 3200 K for 4.5 ps, cooled it to 1400 K in 9 ps and then to 100 K, and relaxed it. r²SCAN in VASP at 420 eV (PAW, Γ point, dipole correction) then relaxed it for up to 12 steps, towards 0.12 eV/Å. Atoms tagged 0 stayed where the potentials put them, and those tagged 2 moved as one body. A threshold shift is the vacuum step of a blank, which is the same stack with a layer of HfO₂, less this stack's. The learned potential is poor for open 4f shells, so it melted Lu in place of Yb, and only the DFT relaxation tells the two apart. There Yb is trivalent, with its 4f electrons held in the core, so their levels are left out of the gap. Our DFT code has no PAW file of Eu, Gd or Yb with 4f in the core, so VASP calculated these cells. The undoped ones are our DFT code's. The blank's layer has as many cations as this one. What HSE06 adds to the blank is taken from a blank with eight. No cell was tested for whether bonds still join the silica to the hafnia.", "check_against_measurements": "At this dose the method failed its check. With La, Al and Y, mean shifts from the blank were 0.165 V off, where predicting no shift gives 0.166, though the three came out in the measured order. From the stack with no layer, which wasn't the check's zero, they were 0.05 V off. The measured values were interpolated or scaled from other doses, and the other elements and quantities are unchecked at this one. No measured shift was compared for Yb. No measured shift was compared for Zr.", "limits": "There is no silicon channel, gate metal or fixed charge, and the layer was put at the interface by hand. The potentials have no explicit long-range electrostatics. PET-MAD's energies favour large dipoles more than r²SCAN's do, so it probably exaggerates differences between layers. The slab's free faces can set its gap. The melt's height is fixed by an assumed volume for each oxide, which the added thickness mostly repeats.", "note": "This is one small glass. Its step scatters from glass to glass by 0.6 to 1.2 V, depending on the layer, so only the mean of many is a prediction. A state's shares are of its weight inside VASP's PAW spheres, and another division would give other shares.", "zero_of_the_shifts": "The blank only adds HfO₂ to HfO₂, which should shift nothing, yet its vacuum step lies 0.21 ± 0.05 V from that of the stack with no layer, for an unknown cause. So the zero of these shifts is unsure by about that much, and those from the blank were mostly more negative than the measured ones. This layer's mean shift is negative from the blank and positive from the stack with no layer, so the calculation doesn't show which way it moves a threshold.", "threshold_shift_of_all_cells_V": {"mean": -0.121, "standard_error": 0.069, "cells": 128, "mean_from_the_stack_with_no_layer": 0.092}, "r2SCAN": {"vacuum_step_hafnia_less_silica_eV": -1.153, "slab_gap_eV": 4.187, "highest_filled_state_shares": {"Si": 0.0, "O": 0.93, "Hf": 0.07, "Yb": 0.0, "Zr": 0.0}, "lowest_empty_state_shares": {"Si": 0.0, "O": 0.12, "Hf": 0.42, "Yb": 0.01, "Zr": 0.44}, "threshold_shift_V": -0.182, "largest_force_left_eV_per_angstrom": 0.96, "dopants": {"Yb": {"effective_coordination_number": 5.4, "oxygen_bond_angstrom": 2.232, "share_of_its_oxygens_on_Si": 0.64, "share_of_its_oxygens_on_Hf": 0.55}, "Zr": {"effective_coordination_number": 4.94, "oxygen_bond_angstrom": 2.078, "share_of_its_oxygens_on_Si": 0.3, "share_of_its_oxygens_on_Hf": 0.6}}, "Si_O_Si_bridges": 39, "oxygens_on_one_Si": 18, "O_O_bonds": 0}, "structure_from_the_learned_potentials": {"cell_angstrom": [10.5, 10.5, 28.0], "elements": "Si O O Si Si O O O O Si O O O Si O Si O Si O O O O Si O Si Si Si Si O O Si O O O Si Si Si Si O O O O Si O O O Si O O O O O O O O Si O O O O O O O O O Si O Si O Si O Si O O O Hf O O Hf O Hf Hf Hf O O Hf Hf O Hf O O O Hf O Hf O O O O O Hf Hf O O Hf O Hf O O O O O O Hf Hf O O Hf O O O O O Hf O Hf O O O Hf O Hf O O O Hf Hf O O Hf O O O O Yb Zr O O Zr O O Yb O O O", "tags": "01111010111010101101110001110011001101001000010100111111110111100010000121221121212121122221121111212221221111211112212212112222221221121211212111111111111", "positions_angstrom": [[6.169, 8.598, 8.501], [10.234, 0.432, 12.196], [9.972, 3.228, 9.661], [9.297, 10.147, 11.072], [7.6, 5.711, 11.66], [3.147, 6.063, 6.742], [3.657, 6.229, 10.825], [7.966, 6.501, 5.998], [5.142, 8.052, 9.644], [9.32, 9.78, 17.924], [5.64, 3.199, 13.492], [3.481, 0.656, 8.161], [6.193, 4.928, 11.411], [1.668, 5.991, 7.432], [9.382, 8.857, 19.281], [1.436, 3.488, 6.133], [1.858, 10.305, 14.832], [9.895, 1.909, 13.007], [7.749, 8.847, 8.692], [2.434, 8.012, 16.447], [4.969, 1.252, 10.174], [2.2, 8.047, 10.954], [9.06, 3.06, 6.478], [9.16, 4.525, 7.123], [2.323, 1.757, 8.349], [10.289, 4.109, 10.995], [5.06, 4.27, 12.371], [2.042, 6.427, 10.492], [2.502, 4.258, 5.12], [5.231, 5.897, 5.342], [8.69, 7.772, 9.499], [8.913, 4.823, 11.424], [0.892, 1.212, 8.871], [1.892, 6.64, 8.912], [7.997, 9.371, 13.568], [1.48, 1.342, 15.167], [6.396, 6.218, 6.486], [5.339, 9.389, 14.556], [6.425, 4.864, 7.423], [9.197, 1.808, 7.512], [7.45, 6.09, 13.236], [5.918, 7.503, 7.341], [6.14, 3.351, 6.846], [2.119, 2.193, 6.797], [5.834, 2.175, 7.915], [2.829, 2.689, 9.556], [3.899, 4.96, 5.769], [6.513, 8.602, 13.693], [10.445, 3.09, 5.538], [4.702, 3.563, 6.097], [4.341, 8.94, 11.884], [2.829, 0.97, 11.754], [0.962, 5.29, 10.929], [0.177, 3.054, 12.152], [8.021, 0.116, 14.541], [3.642, 1.995, 10.834], [4.037, 3.38, 11.543], [8.974, 0.742, 9.926], [7.493, 2.953, 5.963], [1.553, 7.373, 13.908], [7.806, 6.954, 10.609], [9.76, 8.746, 10.313], [1.178, 1.214, 16.792], [9.209, 6.753, 8.329], [0.376, 6.528, 6.511], [5.028, 0.92, 8.58], [8.039, 9.694, 11.982], [9.854, 1.72, 8.994], [5.696, 10.062, 8.08], [9.309, 6.097, 6.881], [1.32, 4.409, 7.492], [4.019, 7.866, 10.794], [7.502, 10.116, 21.063], [0.389, 3.687, 17.321], [2.248, 2.38, 22.828], [5.752, 3.752, 21.353], [2.195, 3.406, 19.193], [5.391, 0.477, 14.398], [4.004, 6.335, 22.456], [8.928, 8.222, 14.213], [2.252, 3.75, 21.355], [3.156, 6.982, 14.876], [9.251, 9.002, 21.356], [7.725, 3.672, 17.197], [5.755, 5.19, 22.879], [7.5, 2.211, 18.655], [0.773, 7.36, 18.805], [7.501, 7.59, 20.871], [0.504, 6.337, 22.456], [0.499, 7.589, 20.871], [9.252, 7.631, 22.829], [5.766, 1.06, 19.05], [2.219, 9.909, 17.304], [5.754, 10.44, 22.878], [5.865, 4.511, 17.284], [1.994, 8.912, 19.064], [3.882, 3.662, 17.351], [9.245, 3.364, 19.216], [2.249, 7.63, 22.831], [3.921, 8.736, 14.236], [2.251, 9.001, 21.357], [7.504, 6.337, 22.455], [3.997, 7.589, 20.872], [5.744, 8.742, 16.009], [0.502, 1.087, 22.453], [0.502, 10.114, 21.065], [0.562, 2.155, 18.698], [2.731, 5.171, 15.675], [4.038, 0.306, 17.276], [4.142, 5.195, 13.405], [0.498, 2.338, 20.869], [5.464, 5.774, 15.634], [2.219, 0.929, 18.962], [2.09, 4.775, 17.573], [7.597, 7.614, 18.849], [9.252, 10.44, 22.879], [3.996, 2.338, 20.87], [4.076, 3.746, 14.938], [0.504, 4.866, 21.066], [2.253, 10.439, 22.88], [5.859, 3.577, 19.119], [5.749, 2.382, 22.824], [6.923, 6.141, 17.815], [5.95, 10.124, 17.548], [2.255, 5.189, 22.881], [4.003, 1.088, 22.454], [9.249, 2.382, 22.825], [4.002, 4.865, 21.066], [5.75, 7.631, 22.827], [9.252, 3.752, 21.353], [0.515, 6.214, 17.04], [7.503, 1.088, 22.452], [4.001, 10.114, 21.066], [9.341, 0.836, 18.384], [2.699, 2.373, 14.88], [5.752, 9.002, 21.355], [3.924, 1.993, 18.775], [7.498, 2.341, 20.869], [5.724, 3.039, 15.885], [6.884, 1.806, 14.646], [9.253, 5.19, 22.879], [9.329, 6.35, 18.981], [7.503, 4.867, 21.063], [5.977, 8.808, 19.117], [0.086, 7.641, 15.41], [7.122, 6.85, 14.986], [2.219, 6.087, 18.987], [7.106, 1.137, 16.868], [9.268, 4.997, 17.535], [0.076, 9.161, 17.087], [7.945, 9.106, 17.362], [2.513, 9.644, 12.697], [8.768, 6.158, 15.851], [8.358, 2.318, 13.295], [0.138, 1.822, 14.433]]}, "structure_after_r2SCAN": {"cell_angstrom": [10.5, 10.5, 28.0], "elements": "Si O O Si Si O O O O Si O O O Si O Si O Si O O O O Si O Si Si Si Si O O Si O O O Si Si Si Si O O O O Si O O O Si O O O O O O O O Si O O O O O O O O O Si O Si O Si O Si O O O Hf O O Hf O Hf Hf Hf O O Hf Hf O Hf O O O Hf O Hf O O O O O Hf Hf O O Hf O Hf O O O O O O Hf Hf O O Hf O O O O O Hf O Hf O O O Hf O Hf O O O Hf Hf O O Hf O O O O Yb Zr O O Zr O O Yb O O O", "tags": "01111010111010101101110001110011001101001000010100111111110111100010000121221121212121122221121111212221221111211112212212112222221221121211212111111111111", "positions_angstrom": [[6.169, 8.598, 8.501], [10.61, 0.401, 12.088], [10.015, 3.228, 9.638], [9.57, 10.147, 11.043], [7.889, 5.718, 11.711], [3.147, 6.063, 6.742], [3.832, 5.925, 10.588], [7.966, 6.501, 5.998], [5.264, 8.065, 9.741], [10.1, 9.733, 17.912], [6.077, 3.133, 13.471], [3.481, 0.656, 8.161], [6.489, 4.929, 11.421], [1.668, 5.991, 7.432], [10.203, 8.779, 19.249], [1.436, 3.488, 6.133], [2.49, 10.266, 14.85], [10.438, 1.836, 12.965], [7.749, 8.847, 8.692], [3.101, 7.917, 16.396], [5.066, 1.175, 10.171], [2.546, 7.865, 11.01], [9.06, 3.06, 6.478], [9.16, 4.525, 7.123], [2.323, 1.757, 8.349], [10.493, 4.054, 10.962], [5.415, 4.162, 12.364], [2.228, 6.317, 10.431], [2.502, 4.258, 5.12], [5.231, 5.897, 5.342], [8.767, 7.817, 9.478], [9.172, 4.794, 11.478], [0.892, 1.212, 8.871], [1.892, 6.64, 8.912], [8.618, 9.303, 13.648], [2.129, 1.319, 15.153], [6.396, 6.218, 6.486], [6.006, 9.348, 14.752], [6.425, 4.864, 7.423], [9.197, 1.808, 7.512], [7.847, 6.062, 13.296], [5.918, 7.503, 7.341], [6.14, 3.351, 6.846], [2.119, 2.193, 6.797], [5.834, 2.175, 7.915], [2.869, 2.58, 9.658], [3.899, 4.96, 5.769], [7.132, 8.55, 13.85], [10.445, 3.09, 5.538], [4.702, 3.563, 6.097], [4.679, 8.08, 12.263], [3.157, 0.822, 11.888], [1.148, 5.23, 10.906], [0.572, 2.997, 12.032], [8.725, 0.047, 14.623], [3.792, 1.923, 10.903], [4.336, 3.29, 11.574], [9.036, 0.753, 9.986], [7.493, 2.953, 5.963], [2.241, 7.412, 13.865], [8.031, 6.981, 10.679], [9.92, 8.786, 10.167], [1.859, 1.148, 16.781], [9.209, 6.753, 8.329], [0.376, 6.528, 6.511], [5.028, 0.92, 8.58], [8.441, 9.644, 12.074], [9.854, 1.72, 8.994], [5.696, 10.062, 8.08], [9.309, 6.097, 6.881], [1.32, 4.409, 7.492], [4.289, 7.485, 10.875], [8.339, 10.029, 21.022], [1.207, 3.631, 17.31], [3.086, 2.294, 22.787], [6.59, 3.665, 21.312], [3.016, 3.338, 19.165], [6.096, 0.428, 14.555], [4.841, 6.249, 22.415], [9.603, 8.151, 14.19], [3.089, 3.664, 21.314], [3.898, 6.917, 14.713], [10.089, 8.916, 21.314], [8.492, 3.635, 17.209], [6.592, 5.104, 22.838], [8.303, 2.173, 18.646], [1.566, 7.323, 18.763], [8.338, 7.504, 20.83], [1.341, 6.25, 22.415], [1.336, 7.502, 20.83], [10.089, 7.545, 22.788], [6.558, 1.013, 19.069], [2.986, 9.807, 17.205], [6.591, 10.354, 22.837], [6.639, 4.462, 17.295], [2.789, 8.864, 18.99], [4.663, 3.636, 17.331], [10.057, 3.298, 19.19], [3.086, 7.544, 22.79], [4.536, 8.842, 14.499], [3.088, 8.914, 21.316], [8.341, 6.25, 22.414], [4.834, 7.502, 20.831], [6.465, 8.642, 16.159], [1.34, 1.001, 22.412], [1.339, 10.028, 21.024], [1.364, 2.092, 18.663], [3.442, 5.202, 15.707], [4.818, 0.23, 17.286], [4.597, 5.147, 13.431], [1.336, 2.252, 20.828], [6.119, 5.688, 15.632], [3.006, 0.882, 18.909], [2.875, 4.75, 17.583], [8.403, 7.55, 18.812], [10.089, 10.354, 22.838], [4.833, 2.252, 20.829], [4.761, 3.72, 15.012], [1.341, 4.78, 21.025], [3.09, 10.353, 22.838], [6.662, 3.514, 19.103], [6.587, 2.295, 22.783], [7.651, 6.149, 17.723], [6.724, 10.079, 17.621], [3.092, 5.102, 22.839], [4.84, 1.001, 22.413], [10.087, 2.295, 22.784], [4.84, 4.779, 21.024], [6.587, 7.545, 22.786], [10.09, 3.666, 21.312], [1.274, 6.154, 17.045], [8.34, 1.002, 22.411], [4.839, 10.028, 21.024], [10.12, 0.779, 18.402], [3.343, 2.374, 14.961], [6.589, 8.916, 21.314], [4.695, 1.914, 18.757], [8.335, 2.254, 20.827], [6.497, 3.05, 15.866], [7.581, 1.734, 14.749], [10.091, 5.104, 22.838], [10.088, 6.289, 18.936], [8.34, 4.781, 21.022], [6.806, 8.75, 19.143], [0.78, 7.557, 15.408], [7.779, 6.797, 15.085], [2.984, 6.044, 19.003], [7.857, 1.105, 16.894], [10.075, 4.923, 17.499], [0.825, 9.112, 17.04], [8.71, 9.076, 17.375], [3.074, 9.429, 12.861], [9.523, 6.072, 15.81], [8.942, 2.286, 13.391], [0.832, 1.756, 14.309]]}, "run_times": ["melt and quench of 2 cells with the learned potential PET-MAD, 64 runs (155 atoms): 2,494 to 3,785 s each on 4 vCPUs (AMD EPYC, Intel Xeon).", "r²SCAN relaxation in VASP, 128 runs (155 atoms): 905 to 5,719 s each on 16 vCPUs (AMD EPYC, Intel Xeon).", "HSE06 single point in VASP, 4 runs (155 atoms): 1,157 to 1,692 s each on 16 vCPUs (AMD EPYC, Intel Xeon)."]}